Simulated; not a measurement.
{"formula": "YSeBr", "space_group": "Pmmn", "property": "relaxed structure and formation energy", "method": {"name": "r²SCAN+rVV10", "program": "dft", "known_error": "On layered crystals in our tests, it missed measured formation enthalpies by 0.08 eV per atom and volumes by 1.9% on average. Its competing phases and elements may have used any of our builds. Put on one zero, their energies agreed within 0.13 meV per atom in nine of ten, but about one magnetic run in fifty ended in another state."}, "notes": ["The hull is built from a list of measured and predicted phases of these elements, in the same method. Most of those were relaxed by a learned potential and then loosely by DFT, which in a few left the potential's cell as it was.", "In our tests the cohesive energies of 22 transition metals missed by 0.4 eV per atom on average, and a compound carries its elements' errors in proportion.", "The formation energy is relative to hcp Y (ferromagnetic in r²SCAN+rVV10, unlike the real metal; the moments lower that metal by about 40 meV per Y atom), trigonal Se and solid Br₂.", "Our list of phases has no other structure of this formula, so none was compared.", "The gap in r²SCAN+rVV10 is typically 20 to 30% too narrow, by our tests."], "caution": "Some of these results are doubtful; see the notes after them.", "structure": {"origin_choice": 2, "cell": {"a": 4.11, "b": 5.629, "c": 7.941}, "sites": [["Y", "2a", 0.25, 0.25, 0.1455], ["Se", "2b", 0.25, 0.75, 0.1054], ["Br", "2b", 0.25, 0.75, 0.6135]], "relaxed_in": "r²SCAN+rVV10", "before_relaxation": {"source": "a calculated one, made by putting other elements into a structure from the Materials Project or the Crystallography Open Database and relaxing it with the learned potential PET-OMat", "space_group": "Pmmn", "origin_choice": 2, "cell": {"a": 4.125, "b": 5.655, "c": 9.651}, "sites": [["Y", "2a", 0.25, 0.25, 0.1217], ["Se", "2b", 0.25, 0.75, 0.0857], ["Br", "2b", 0.25, 0.75, 0.6778]]}}, "values": {"formation_energy_eV_per_atom": -2.173, "energy_above_hull_meV_per_atom": 0, "cohesive_energy_eV_per_atom": 5.02, "band_gap_eV": 2.7, "gap_is_direct": true, "least_direct_gap_eV": 2.7, "density_g_per_cm3": 4.48, "volume_Å3_per_atom": 30.62, "magnetic_order": "none", "dimensions_of_bonding": 2, "is_polar": false, "nearest_neighbours_Å": {"Y–Br": 2.81, "Y–Se": 2.83}, "neighbours": {"Y": "2 Br at 2.81 Å and 4 Se (2 at 2.83 and 2 at 2.86 Å) [YBr₂Se₄ octahedron, angles 86 to 94°]", "Se": "4 Y (2 at 2.83 and 2 at 2.86 Å)", "Br": "2 Y at 2.81 Å (94° apart)"}, "lowest_mixture_of_other_formulas": [{"formula": "Y2Se3", "space_group": "Fddd", "share_of_atoms": 0.556, "formation_energy_eV_per_atom": -2.192, "structure_is_from": "the Materials Project"}, {"formula": "YBr3", "space_group": "C2/m", "share_of_atoms": 0.444, "formation_energy_eV_per_atom": -2.13, "structure_is_from": "the Materials Project"}], "energy_above_that_mixture_meV_per_atom": -9}, "notes_on_the_results": {"notes": ["DFT reaches this structure both by itself and after a learned potential has taken the relaxation's first steps. No distortion of lower symmetry was looked for, except any that an order of spins or orbitals brings, so the crystal may be unstable against one.", "The crystal's relaxation moved far from the starting structure.", "Through its 4 Se and 2 Br, Y shares edges with 6 Y, and corners with 2 Y (Y–Se–Y 167°).", "The strongest bonds, judged by their lengths, form layers, and the shortest contact between those is Br–Br at 3.92 Å.", "No moments survive from a start with parallel spins.", "The band gap is direct, at Γ."]}, "run_times": {"relaxation_and_ground_state": ["r²SCAN+rVV10 single point, 2 runs (6 atoms, spin-polarised): 10 s (48 k-points) and 13 s (40 k-points) on 4 vCPUs (AMD EPYC).", "r²SCAN+rVV10 relaxation, 3 runs (6 atoms): from 11 s (36 k-points, 6 steps) to 14 s (24 k-points, 7 steps) on 4 vCPUs (AMD EPYC), summing to 39 s.", "r²SCAN+rVV10 relaxation (6 atoms, 210 k-points, 2 steps): 6 s on 16 vCPUs (AMD EPYC).", "r²SCAN+rVV10 single point with band energies, 3 runs (6 atoms, 48 k-points): from 6 s (bands at 7 k-points) to 7 s (bands at 16 k-points) on 4 vCPUs (AMD EPYC), summing to 20 s.", "Together these used 7.1 vCPU-minutes."]}}